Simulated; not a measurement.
{"formula": "CeIrAl", "space_group": "Pnma", "property": "plasma frequency and Fermi velocity", "method": {"name": "r²SCAN", "program": "The DFT code and BoltzTraP2 26.3.1", "known_error": "In our tests on 28 metals, its plasma frequencies missed the measured ones by 13% in the median and were mostly too high, most of all in the magnets Fe and FeSn, at 1.7 and 2.6 times the measured."}, "notes": ["BoltzTraP2 interpolated the bands from 2398 irreducible k-points. The sums over the Fermi surface are at 300 K, without spin–orbit coupling. The plasma frequency is Drude's, unscreened. All electrons are taken to have one mean free path λ, which isn't calculated. Correlations that make electrons heavier are left out.", "These are the figures of the magnetic order that is given, and can change much with that order.", "Where Ce's 4f states lie at the Fermi level, their correlation can make the real velocity and plasma frequency far lower.", "The remaining notes are on the crystal's structure and ground state.", "r²SCAN leaves the 4f electron of trivalent Ce at the Fermi level, which can make an insulator a metal. A partly filled 4f shell has several states in r²SCAN, and a calculation can end in one that is up to 0.1 eV per atom above the lowest."], "caution": "The crystal's structure or ground state is in some doubt; see the notes after the results.", "values": {"plasma_frequency_eV": 1.68, "rms_fermi_velocity_1e5_m_per_s": 1.49, "resistivity_times_mean_free_path_1e-16_ohm_m2": 30.6, "lowest_plasma_frequency_eV": 1.35, "highest_plasma_frequency_eV": 1.97, "resistivity_times_mean_free_path_along_best_axis_1e-16_ohm_m2": 21.0, "resistivity_times_mean_free_path_along_worst_axis_1e-16_ohm_m2": 47.7}, "structure": {"cell": {"a": 6.883, "b": 4.33, "c": 7.929}, "sites": [["Ce", "4c", 0.0379, 0.25, 0.1805], ["Ir", "4c", 0.2624, 0.25, 0.8818], ["Al", "4c", 0.1329, 0.25, 0.5607]], "relaxed_in": "r²SCAN", "starting_structure": "a calculated one from the Materials Project"}, "ground_state": {"method": "r²SCAN", "program": "dft", "energy_above_hull_meV_per_atom": 0, "magnetic_order": "antiferromagnetic", "kind_of_order_is_decided_in_this_method": false}, "notes_on_the_results": {"notes": ["The plasma frequency is 1.97 eV along b, 1.67 along a and 1.35 along c, with a root mean square of 1.68. On their own k-mesh, these sums have 0.96 states per eV and atom at the Fermi level.", "The resistivity times λ is 21.0 × 10⁻¹⁶ Ω m² along b, 33.9 along a and 47.7 along c, with a harmonic mean of 30.6.", "The remaining notes are on the crystal's structure and ground state.", "The magnetic order is undecided, since the lowest states are too close to rank with confidence. DFT often gives a metal weak moments that the real one lacks, so this one's may not be real.", "In its magnetic order, a distortion shifts atoms by up to 0.03 Å, which is averaged out in the structure that is given."]}, "run_times": {"this_property": ["r²SCAN single point with band energies, 25 runs (24 atoms, 192 k-points, spin-polarised): from 4.1 min (bands at 56 k-points) to 12 min (bands at 266 k-points) on 16 vCPUs, summing to 3.0 h.", "BoltzTraP2, band interpolation and Boltzmann transport, 5 runs (24 atoms, 52 bands): from 8 s (56 irreducible k-points) to 58 s (2,398 irreducible k-points) on 4 vCPUs (AMD EPYC), summing to 1.7 min.", "Together these used 48 vCPU-hours."]}}